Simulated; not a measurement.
{"formula": "Ca2NbWO6", "space_group": "P2_1/c", "property": "dielectric response", "method": {"name": "r²SCAN+U (U = 3 eV on W) finite displacements for the vibrations and the Born charges, by forces and Berry phases, and HSE06 perturbation theory for the electronic permittivity, at 0 K, in its magnetic order", "program": "dft", "known_error": "In our tests of this method on magnetic insulators in which HSE06 gave a value, most of them with a U, the electronic permittivity was typically 5% from the measured one (12 crystals, whose mean errors reached 10%), and the static one typically 7% (15, many measured at room temperature, whose mean errors reached 21%), but no tested crystal had a moment on a 4d or 5d metal."}, "notes": ["The indices and the reflectance, at normal incidence, hold well below the gap and above the vibrations, and the polarisability is by Clausius and Mossotti's relation. A single permittivity is a mean over directions, and the single index and the reflectance follow from the mean electronic permittivity. The principal indices are listed lowest first, and the birefringence is their spread.", "Tensors have x along a and y in the plane of a and b, and a Born tensor is that of the atom at its site's listed position, with a row for each direction of the field. An element's sites are numbered in the structure's order.", "The listed frequencies are harmonic, at Γ and transverse, with each degenerate set given once. Stability away from Γ wasn't calculated.", "The values leave out spin–orbit coupling.", "The remaining notes are on the crystal's structure and ground state.", "The gap in r²SCAN+U may be too narrow, but a U on Mo or W can also open a gap in a crystal that is really a metal.", "The magnetic orders were compared without spin–orbit coupling, which is strong on W, and can change which is lowest.", "r²SCAN+U can choose the wrong magnetic order, or give one to a crystal that really has none."], "caution": "Some of these results are doubtful; see the notes after them.", "structure": {"cell": {"a": 5.48, "b": 5.682, "c": 9.602, "beta": 125.04}, "sites": [["Ca", "4e", 0.2401, 0.0526, 0.7523], ["Nb", "2a", 0, 0, 0], ["W", "2d", 0.5, 0, 0.5], ["O", "4e", 0.1364, 0.2109, 0.4452], ["O", "4e", 0.2485, 0.6935, 0.4538], ["O", "4e", 0.3403, 0.0368, 0.243]], "relaxed_in": "r²SCAN+U (U = 3 eV on W)", "starting_structure": "a guess, made by putting other elements into a known structure and scaling its cell"}, "values": {"static_permittivity": 23.0, "electronic_permittivity": 7.29, "ionic_permittivity": 15.7, "refractive_index": 2.7, "principal_refractive_indices": [2.67, 2.702, 2.729], "birefringence": 0.059, "reflectance_below_the_gap": 0.211, "electronic_polarisability_Å3_per_formula_unit": 19.8, "static_permittivity_tensor": [[22.4, 0, -0.2], [0, 21.4, 0], [-0.2, 0, 25.1]], "electronic_permittivity_tensor": [[7.19, 0, -0.08], [0, 7.45, 0], [-0.08, 0, 7.24]], "born_charges_e": [{"site": "Ca", "mean": 2.53, "tensor": [[2.58, 0.12, -0.06], [0.21, 2.53, 0.06], [0.05, -0.07, 2.48]]}, {"site": "Nb", "mean": 7.75, "tensor": [[7.77, 0.88, -1.37], [-0.86, 7.85, 0.03], [1.11, 0.51, 7.64]]}, {"site": "W", "mean": 2.94, "tensor": [[2.85, -0.07, -0.23], [0.15, 2.97, -0.11], [0.16, 0.03, 2.98]]}, {"site": "O1", "mean": -2.63, "tensor": [[-2.73, 1.73, 0.47], [1.31, -3.57, -0.61], [0.01, -0.25, -1.6]]}, {"site": "O2", "mean": -2.62, "tensor": [[-3.39, -1.21, 0.5], [-1.75, -2.87, 0.32], [0.05, -0.04, -1.59]]}, {"site": "O3", "mean": -2.63, "tensor": [[-1.77, 0.01, -0.11], [0.12, -1.5, -0.16], [-0.73, -0.37, -4.61]]}], "infrared_active_frequencies_cm-1": [97, 105, 135, 137, 141, 157, 162, 186, 196, 210, 235, 236, 242, 265, 265, 273, 297, 312, 315, 324, 335, 342, 351, 364, 394, 415, 459, 516, 521, 532, 543, 548, 552], "permittivity_that_each_adds": [0.01, 0.62, 0.0, 0.09, 0.49, 0.18, 1.47, 0.93, 0.66, 0.0, 0.13, 0.68, 0.46, 0.2, 0.29, 0.13, 0.8, 0.13, 0.28, 1.46, 1.8, 0.18, 0.63, 0.79, 0.41, 0.04, 0.02, 0.13, 0.79, 0.08, 0.94, 0.21, 0.68], "other_optical_frequencies_cm-1": [144, 155, 155, 184, 192, 209, 223, 245, 252, 258, 308, 330, 357, 362, 409, 419, 420, 444, 623, 624, 641, 706, 743, 752], "highest_polar_longitudinal_frequency_cm-1": 687}, "ground_state": {"method": "r²SCAN+U", "program": "dft", "energy_above_hull_meV_per_atom": 63, "magnetic_order": "antiferromagnetic"}, "notes_on_the_results": {"notes": ["Those differ slightly, which adds to the error of any difference between the runs, and can by itself fail a check.", "Perturbation theory here doesn't take r²SCAN with spin, so the electronic permittivity is HSE06's, on the same structure. The field's k-mesh was a little too coarse. So HSE06's response is corrected by half of the change that PBEsol+U shows from that mesh to a converged one, since HSE06's electronic permittivity changed by about that share in our tests. Uncorrected, the mean electronic permittivity is 7.27.", "Of the 15.7 that the ions add to the mean permittivity, 1.80 comes from the vibration at 335 cm⁻¹ (kinetic energy 69% O and 22% Nb), 1.47 from that at 162 cm⁻¹ (62% Ca, 20% W and 14% O) and 1.46 from that at 324 cm⁻¹ (58% O and 32% Nb). The lowest vibration that adds 0.1 or more is at 105 cm⁻¹ (60% W, 21% O and 16% Nb), and adds 0.62. The polar vibrations' mean frequency, weighted by what each adds and taken over inverse squares, is 232 cm⁻¹.", "The lowest optical vibration's kinetic energy is 45% W, 22% Nb, 21% O and 11% Ca, and the highest one's 100% O.", "Where the gap without exact exchange is narrow or closed, as it is here, HSE06's electronic permittivity can be far off.", "The structure's symmetry forbids piezoelectricity.", "For comparison, the crystal was relaxed again and calculated wholly in PBEsol, with a U of 6.2 eV on W. Its volume there is 0.5% smaller. Its gap on the k-mesh is then 2.02 eV. That gives a mean electronic permittivity of 5.62 and a static one of 20.9, with the lowest vibration at 94 cm⁻¹. That relaxation, and any run in PBEsol with phonons or Berry phases, count in this record's times, but not in its values.", "The remaining notes are on the crystal's structure and ground state.", "The lowest calculated mixture of competing phases rests on the fitted energy of W, with which that metal's compounds are usually off by 0.1 eV for each of its atoms, and seldom by over 0.3. Alloys and other metal-rich compounds of W are left out in r²SCAN+U, and one of them might lower the mixture.", "In rougher runs, whose k-points may differ, another magnetic order lies only 0.1 meV per W above the one that is given, and has a gap in r²SCAN+U that is about 0.4 eV wider.", "A non-collinear magnetic order, of which none was calculated, is likely to be lower."]}, "run_times": {"this_property": ["r²SCAN+U finite-difference Γ-point phonons with their ground state (20 atoms, 75 k-points, spin-polarised): 13 min on 16 vCPUs (AMD EPYC).", "r²SCAN+U single point with Berry-phase polarisation, 31 runs (20 atoms, 120 k-points, spin-polarised): 20 to 80 s each on 16 vCPUs, summing to 18 min.", "HSE06 single point (20 atoms, 24 k-points, spin-polarised): 36 s on 16 vCPUs (AMD EPYC).", "HSE06 DFPT permittivity and Born charges with their ground state (20 atoms, 24 k-points, spin-polarised): 19 min on 32 vCPUs (AMD EPYC).", "PBEsol+U single point (20 atoms, 36 k-points, spin-polarised): 15 s on 4 vCPUs (AMD EPYC).", "PBEsol+U single point, 2 runs (20 atoms, spin-polarised): 14 s (160 k-points) and 16 s (150 k-points) on 16 vCPUs (AMD EPYC).", "PBEsol+U single point with band energies, 5 runs (20 atoms, spin-polarised): from 18 s (160 k-points, bands at 17 k-points) to 48 s (150 k-points, bands at 146 k-points) on 16 vCPUs, summing to 2.6 min.", "PBEsol+U DFPT permittivity and Born charges with their ground state (20 atoms, 24 k-points, spin-polarised): 65 s on 16 vCPUs (AMD EPYC).", "PBEsol+U DFPT permittivity and Born charges with their ground state (20 atoms, 75 k-points, further k-points of its own for the field's response, spin-polarised): 2.0 min on 16 vCPUs (AMD EPYC).", "PBEsol+U relaxation (20 atoms, 36 k-points, spin-polarised, 5 steps): 10 s on 16 vCPUs (AMD EPYC).", "PBEsol+U DFPT Γ-point phonons, permittivity and Born charges with their ground state (20 atoms, 72 k-points, further k-points of its own for the field's response, spin-polarised): 3.0 min on 16 vCPUs (AMD EPYC).", "Together these used 21 vCPU-hours."]}}